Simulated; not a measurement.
{"formula": "CdZn3Te4", "space_group": "P-43m", "property": "core-level shift in X-ray photoemission", "of": {"line": "Zn 2p", "reference": "zinc, in space group 194"}, "method": {"name": "r²SCAN without spin–orbit coupling, with a core electron taken out of one atom in a supercell of 32 atoms, and the valence electrons relaxed (ΔSCF). Our own script subtracts the reference crystal's result", "program": "VASP 6.6.1, with our DFT code and pydefect 0.10.1 for a charged supercell's images", "known_error": "In our tests on 31 lines of mostly covalent crystals with a gap and no oxygen or halogen, it missed the measured shifts by 0.3 eV on average, usually too high, and by about 0.9 in diamond, AlN and ZnS, while in ionic oxides most shifts were about 1 eV too high."}, "notes": ["The hole leaves the supercell charged. The screening part includes a correction of +0.27 eV for its periodic images, with the electrons' permittivity of 7.8 that our DFT code gives in r²SCAN.", "Counted from the valence band's top, as the known error's measurements of such crystals are too, a shift tells as much of that top as of the atom's charge. Counted from the Fermi level, as most spectra are, the line would lie higher by up to that top's real distance from the conduction band. The top is r²SCAN's, whose error differs between kinds of state, so a small shift between two crystals with unlike tops may be the functional's.", "If the valence band's top is mainly of the p states of Te, spin–orbit coupling would raise it, and the shift with it, by tenths of an eV.", "A positive shift is a higher binding energy than the reference's. The initial-state part is from the level's depth in the ground state, and the screening part is positive where the hole is screened less well than in the reference. Satellites, vibrations and surfaces are left out.", "The level's depth is from the crystal's own cell, and the screening part from two runs of the supercell with the same settings, with the hole and without. There the hole's atom is a species of its own, and the others may have softer PAW files.", "The reference was calculated at its measured structure.", "The remaining notes are on the crystal's structure and ground state.", "The gap in r²SCAN+rVV10 is typically 20 to 30% too narrow, by our tests.", "With spin–orbit coupling a gap in r²SCAN+rVV10 is usually too narrow, so it needn't be nearer the real one than the gap without."], "values": {"binding_energy_from_the_valence_band_top_eV": 1021.59, "binding_energy_shift_eV": -0.21, "initial_state_part_eV": -1.12, "screening_part_eV": 0.9, "counted_from": "the valence band's top", "reference_counted_from": "the Fermi level"}, "structure": {"cell": {"a": 6.192}, "sites": [["Cd", "1a", 0, 0, 0], ["Zn", "3c", 0, 0.5, 0.5], ["Te", "4e", 0.2598, 0.2598, 0.2598]], "relaxed_in": "r²SCAN+rVV10", "starting_structure": "an ordered model of a disordered alloy, made by putting other elements into a structure from the Materials Project or the Crystallography Open Database and relaxing it with the learned potential PET-OMat"}, "ground_state": {"method": "r²SCAN+rVV10", "program": "our DFT code", "energy_above_hull_meV_per_atom": 11, "magnetic_order": "none"}, "run_times": {"this_property": ["Our DFT code, r²SCAN DFPT permittivity and Born charges with their ground state (8 atoms, 5×5×5 k-mesh, 5×5×5 k-mesh for the density and further k-points of its own for the field's response): 21 s on 16 vCPUs (AMD EPYC).", "pydefect, image-charge correction: 2 s on 4 vCPUs (AMD EPYC).", "Its runs, timed or not, include those on its reference."]}}